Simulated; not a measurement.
{"formula": "BaLaCoO4", "space_group": "Cm", "property": "optical response and colour of a metal", "method": {"name": "r²SCAN+U (U = 2.3 eV on Co)", "program": "dft", "known_error": "In our tests on 21 metals, its reflectance near 633 nm missed the measured one by 4 percentage points in the median, but by 19 to 28 in copper, TiN and AuAl₂, and in an earlier test by 38 in VN."}, "notes": ["The spectrum is that of independent particles, without local fields or spin–orbit coupling. The free electrons' damping isn't calculated, but taken as 0.1 eV. The transitions between bands are smeared by 0.1 eV, and their lifetimes, which would smooth peaks and dips, are left out.", "A reflectance is a flat surface's at normal incidence, and the colour is that of its mirror reflection in daylight. They and ε are means over polarisations. The film is free-standing and has that mean ε, and the sunlight is AM1.5G. The sphere is far smaller than the wavelength, and a value for a range is a mean over photon energy. The dip is the lowest clear local minimum from 390 to 750 nm, and its place is only rough.", "These are the figures of the magnetic order that is given, and can change much with that order. The plasma energy and colour can be far off if the moments are false. r²SCAN+U misplaces the f levels of La, so the transitions from or to them are unreliable.", "The lowest plasmon is taken as the first energy at which ε₁ rises through zero with an ε₂ under 2, or under 5 if that zero is sharp. The strongest peak of energy loss can lie far higher.", "The remaining notes are on the crystal's structure and ground state.", "r²SCAN+U can choose the wrong magnetic order, or give one to a crystal that really has none.", "With a U, an order of the d orbitals can distort a crystal far more than it really does."], "caution": "The crystal's structure or ground state is in some doubt; see the notes after the results.", "structure": {"cell": {"a": 5.547, "b": 5.532, "c": 6.973, "beta": 113.15}, "sites": [["Ba", "2a", 0, 0, 0], ["La", "2a", 0.2861, 0, 0.5625], ["Co", "2a", 0.6467, 0, 0.2872], ["O", "2a", 0.4727, 0, 0.9388], ["O", "2a", 0.7985, 0, 0.601], ["O", "4b", 0.4059, 0.2498, 0.3081]], "relaxed_in": "r²SCAN+U (U = 2.3 eV on Co)", "starting_structure": "a calculated one from the Alexandria database"}, "values": {"unscreened_plasma_energy_of_free_electrons_eV": 2.09, "least_unscreened_plasma_energy_over_polarisations_eV": 0.58, "polarisation_of_plasmon_and_onset": "in the direction in which the crystal conducts best", "lowest_plasmon_eV": 1.5, "interband_onset_eV": null, "width_of_clear_window_above_plasmon_eV": 0.0, "reflectance_percent": {"450 nm": 12, "550 nm": 13, "633 nm": 12, "650 nm": 11}, "permittivity_at_633_nm": {"ε1": 3.4, "ε2": 2.0}, "dip_in_reflectance": {"wavelength_nm": 470, "reflectance_percent": 11}, "interband_ε2": {"0.5 eV": 5.0, "0.75 eV": 3.2, "1 eV": 3.7, "1.25 eV": 3.3, "1.5 eV": 2.0, "2 eV": 2.0, "3 eV": 2.2, "5 eV": 1.4}, "colour_CIELAB": {"L*": 43, "a*": -2, "b*": 1, "C*": 3}, "sunlight_absorbed_by_an_opaque_piece_percent": 77, "daylight_through_a_10_nm_film_percent": 79, "width_of_hyperbolic_range_eV": 0.47, "absorption_of_a_small_sphere_in_water_um2_per_um3": {"400 to 700 nm": 7.8, "700 to 1350 nm": 15}, "mean_interband_ε2_from_800_to_2500_nm": 3.4}, "ground_state": {"method": "r²SCAN+U", "program": "dft", "energy_above_hull_meV_per_atom": 54, "magnetic_order": "ferromagnetic", "kind_of_order_is_decided_in_this_method": false}, "notes_on_the_results": {"notes": ["The free electrons' plasma energy is 2.09 eV (2.5 along a, 2.5 along b and 0.6 perpendicular to the ab plane). The plasmon is given for light polarised in the direction in which the crystal conducts best. With the transitions between bands, the lowest plasmon lies at 1.50 eV, where that polarisation's ε₁ rises through zero and ε₂, with the free electrons' part, is 1.3.", "Up to 8 eV, the mean ε₂ of the transitions between bands has local peaks of 2.2 at 3.0 eV and 1.8 at 4.5 eV. For light polarised in the direction in which the crystal conducts best, the ε₂ of the transitions between bands is already over 1 at 0.3 eV, the lowest energy that is looked at, so no onset is given. But it falls under 1 higher up. Counting only energies below 5 eV, it stays there longest from 1.56 eV, and that stretch ends at 2.42 eV. It is over 1 at the plasmon, so no clear window, in which it would stay under 1, opens there.", "At 633 nm, by axis, ε is 2.3 + 0.84i along b, 2.4 + 0.91i along a and 5.5 + 4.4i perpendicular to the ab plane. Depending on the polarisation, the reflectance runs from 6 to 23%, a contrast of 18 points by the unrounded values.", "Between 0.5 and 5 eV, a small sphere of it in water absorbs with its most prominent peak at 1.27 eV, where its cross-section for each volume is 26 μm² per μm³ and ε is −2.1 + 2.8i for the polarisation that absorbs most. The sphere's plasmon needs ε₁ near −3.5 and a small ε₂.", "From 0.3 eV, the lowest energy that is looked at, to 0.77 eV the crystal is hyperbolic: ε₁ is negative for one polarisation and positive for another, and in both larger in size than ε₂. The loss matters least at 0.32 eV, where ε is −49 + 27i along a and 4.7 + 1.3i perpendicular to the ab plane. Its upper end is set by the negative ε₁, and just beyond it ε is −5.8 + 5.8i along a.", "The remaining notes are on the crystal's structure and ground state.", "The crystal's structure is within 0.1 Å of space group I4mm.", "The crystal's relaxation began in space group I4mm with 7 atoms in the primitive cell, and didn't keep that symmetry.", "The crystal lies 54 meV per atom above another structure of this formula, one built by analogy with a form of BaLaGaO₄, in space group P2_12_12_1.", "The magnetic order is undecided, since the lowest states are too close to rank with confidence.", "The crystal comes out as a metal with its U, which suits insulators: a U favours moments, and an order of charges or orbitals that would open a gap can be missed."]}, "run_times": {"this_property": ["r²SCAN+U single point with independent-particle optics (7 atoms, 945 k-points, 86 bands, k·p interpolation between the k-points, spin-polarised): 1.9 min on 16 vCPUs (AMD EPYC)."]}}